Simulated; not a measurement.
{"material": "amorphous Hf₆₇Si₂₀Zr₁₃ oxynitride with 27% N", "family": "amorphous high-κ oxides", "design": {"base": "Hf", "second": "Zr", "second_percent": 13, "third": "Si", "third_percent": 20, "fourth": null, "fourth_percent": 0, "nitrogen": 27}, "nominal_atomic_percent": {"Hf": 24.26, "N": 17.22, "O": 46.57, "Si": 7.24, "Zr": 4.71}, "method": "One cell of this glass, which learned potentials quenched from the melt and DFT then relaxed. One cell's values scatter about the glass's. Springs kept the hot anions from pairing. So fast a quench leaves more disorder than a real glass has, and the composition may really crystallise or unmix. VASP then calculated the cells in r²SCAN+rVV10 at one k-point, without spin. A cell counts as relaxed if no force is over 0.15 eV/Å. A learned potential proposes how the ions follow a strain or a field, and directions in which it slides are pinned. That can leave one cell's modulus a fifth too high. The moduli are Voigt's averages, an upper bound. Neighbours are counted within 1.32 times the cation's usual distance to its three nearest anions, and their means are over the cations. The mean bond length averages each kind of bond's median. The formation energy is from the elements' crystals and molecules, whose runs had their own cutoff and k-meshes, with no correction. The electrons' responses are plain r²SCAN's. The spectrum is of independent electrons on a finer mesh, with the empty bands raised by HSE06's shift. Tauc's line is fitted where α is 30,000 to 200,000 per cm, and no gap is given where it ends well below the cells' lowest transitions. The index is at 633 nm, from ε∞ in a finite field, with that spectrum's dispersion.", "check_against_measurements": {"summary": "Against measurements on dense films and bulk glasses of oxides and oxynitrides, this method's mean error, and its root-mean-square error in a change, were: density 1% low and 5% (45 cases); Young's modulus 18% low and 21% (29 cases); index 1% high and 3% (34 cases); dielectric constant κ 3% low and 37% (76 cases); Tauc gap 13% low and 23% (31 cases, and 1 with no value). Over amorphous materials of all sorts, they were 1% high and 2% for 50 bond lengths, and 1% high and 13% for 53 coordination numbers. No formation energy or thermal conductivity was compared.", "properties": {"density": {"bar": "met", "least_change_taken_as_resolved": "12%"}, "Young's modulus": {"bar": "missed, with an error in a change of 21% (23% among films), against a bar of 11% and 64% for predicting no change", "least_change_taken_as_resolved": "26%"}, "refractive index": {"bar": "missed, with an error in a change of 4.1% among films, against a bar of 3.5% and 19% for predicting no change", "least_change_taken_as_resolved": "7%"}, "dielectric constant κ": {"bar": "missed, with an error in a change of 37% (45% among films), against a bar of 15% and 90% for predicting no change", "least_change_taken_as_resolved": "57%"}, "Tauc gap": {"bar": "missed, with an error in a change of 23%, against a bar of 9% and 39% for predicting no change", "least_change_taken_as_resolved": "26%"}, "mean bond length": {"bar": "missed, with an error in a change of 2.7% among films, against a bar of 2% and 22% for predicting no change", "least_change_taken_as_resolved": "4%"}, "mean coordination number": {"bar": "missed, with an error in a change of 13% (15% among films), against a bar of 10% and 69% for predicting no change", "least_change_taken_as_resolved": "17%"}}}, "atoms_in_the_cell": {"Hf": 25, "N": 18, "O": 47, "Si": 7, "Zr": 5}, "density_g_per_cm3": 7.894, "youngs_modulus_gpa": 136.057, "mean_coordination": 5.73, "mean_bond_length_angstrom": 2.069, "formation_energy_ev_per_atom": -2.981, "bulk_modulus_gpa": 131.803, "shear_modulus_gpa": 51.228, "failures": [], "structure_from_the_learned_potential": {"cubic_cell_side_angstrom": 10.889, "positions_angstrom": {"Hf": [[7.636, 0.14, 0.406], [2.454, 5.081, 8.035], [0.163, 4.315, 10.475], [2.441, 9.523, 2.244], [10.135, 6.376, 7.243], [4.574, 9.643, 10.54], [10.403, 9.592, 5.194], [4.598, 10.658, 6.495], [7.378, 10.285, 4.175], [10.865, 1.08, 0.299], [6.868, 2.74, 7.322], [9.766, 8.677, 1.62], [9.594, 3.076, 2.416], [9.544, 5.784, 4.229], [4.861, 5.055, 5.915], [1.977, 2.137, 2.52], [7.357, 7.915, 6.226], [1.333, 4.142, 4.812], [4.535, 4.502, 2.271], [7.976, 5.733, 1.538], [9.847, 2.256, 5.643], [1.247, 7.527, 10.369], [5.229, 1.06, 2.871], [7.655, 10.786, 8.036], [2.126, 10.843, 8.721]], "N": [[5.323, 7.653, 10.054], [4.53, 4.868, 8.055], [6.969, 4.019, 8.916], [8.858, 9.233, 8.542], [10.239, 4.773, 5.881], [2.581, 4.227, 2.969], [5.574, 0.311, 4.719], [8.407, 2.166, 4.144], [10.054, 7.762, 10.524], [6.455, 3.777, 5.638], [0.106, 0.54, 5.717], [8.099, 4.614, 3.34], [3.816, 9.58, 8.585], [6.668, 8.373, 4.266], [5.785, 3.052, 3.027], [2.727, 0.624, 6.888], [0.537, 2.869, 1.063], [8.13, 6.612, 7.94]], "O": [[9.762, 10.234, 0.038], [1.661, 3.816, 9.302], [2.895, 6.868, 6.978], [9.198, 4.331, 0.795], [1.061, 0.203, 1.703], [8.023, 1.083, 9.587], [9.2, 7.364, 5.48], [3.071, 6.539, 9.618], [7.666, 6.057, 10.425], [4.665, 5.74, 3.985], [6.529, 9.969, 9.801], [9.633, 4.73, 8.944], [2.886, 4.445, 6.072], [6.069, 6.168, 1.928], [3.308, 0.489, 2.633], [3.957, 8.867, 5.874], [8.362, 9.971, 5.966], [10.888, 4.998, 3.011], [3.24, 0.653, 10.321], [0.435, 8.204, 6.412], [0.179, 2.607, 3.767], [3.714, 2.663, 1.192], [5.706, 6.779, 6.44], [0.862, 8.083, 1.751], [5.901, 1.024, 7.55], [4.982, 4.929, 10.773], [5.462, 0.798, 0.539], [6.973, 0.161, 2.363], [4.8, 2.661, 9.613], [7.814, 8.868, 0.819], [1.278, 9.428, 4.137], [2.385, 2.012, 4.565], [0.591, 1.077, 9.351], [0.769, 9.282, 9.109], [1.379, 6.272, 4.565], [6.227, 9.194, 7.363], [1.063, 5.782, 0.54], [9.042, 1.494, 1.241], [9.376, 9.701, 3.388], [3.065, 7.824, 3.365], [8.527, 1.725, 7.081], [2.63, 8.96, 0.208], [0.908, 2.799, 6.417], [0.787, 6.351, 8.583], [4.617, 9.197, 1.799], [3.62, 6.385, 1.314], [9.121, 7.014, 2.499]], "Si": [[8.095, 5.268, 9.019], [7.136, 3.334, 4.087], [1.616, 1.381, 5.889], [4.315, 6.459, 10.709], [10.098, 9.193, 9.613], [4.276, 1.779, 10.833], [5.334, 4.18, 9.333]], "Zr": [[4.451, 7.774, 7.898], [1.781, 6.127, 2.502], [2.201, 7.982, 5.349], [7.526, 8.05, 9.783], [5.189, 7.649, 3.077]]}}, "structure_relaxed_by_dft": {"cubic_cell_side_angstrom": 10.878, "positions_angstrom": {"Hf": [[7.625, 0.146, 0.4], [2.439, 5.054, 8.024], [0.151, 4.299, 10.473], [2.429, 9.51, 2.245], [10.115, 6.371, 7.259], [4.577, 9.636, 10.534], [10.402, 9.584, 5.205], [4.607, 10.648, 6.455], [7.404, 10.325, 4.154], [10.847, 1.07, 0.294], [6.82, 2.723, 7.334], [9.768, 8.683, 1.628], [9.579, 3.063, 2.422], [9.57, 5.795, 4.229], [4.85, 5.065, 5.901], [1.972, 2.133, 2.524], [7.346, 7.938, 6.201], [1.342, 4.135, 4.806], [4.541, 4.492, 2.254], [7.968, 5.73, 1.555], [9.843, 2.279, 5.654], [1.26, 7.514, 10.346], [5.211, 1.067, 2.845], [7.644, 10.778, 8.017], [2.123, 10.829, 8.704]], "N": [[5.317, 7.644, 10.047], [4.524, 4.88, 8.054], [6.963, 4.018, 8.922], [8.853, 9.23, 8.513], [10.233, 4.757, 5.891], [2.579, 4.213, 2.965], [5.581, 0.333, 4.698], [8.395, 2.149, 4.138], [10.028, 7.742, 10.501], [6.433, 3.758, 5.643], [0.103, 0.55, 5.741], [8.107, 4.618, 3.365], [3.796, 9.552, 8.577], [6.687, 8.392, 4.246], [5.796, 3.059, 3.012], [2.742, 0.617, 6.878], [0.527, 2.86, 1.073], [8.112, 6.62, 7.946]], "O": [[9.744, 10.218, 0.024], [1.675, 3.811, 9.325], [2.913, 6.839, 6.949], [9.183, 4.324, 0.809], [1.043, 0.173, 1.686], [8.013, 1.098, 9.563], [9.209, 7.36, 5.5], [3.064, 6.516, 9.614], [7.643, 6.044, 10.432], [4.659, 5.727, 3.981], [6.528, 9.949, 9.78], [9.621, 4.745, 8.938], [2.891, 4.44, 6.065], [6.056, 6.152, 1.938], [3.286, 0.475, 2.635], [3.971, 8.851, 5.843], [8.357, 9.977, 5.954], [0.005, 4.967, 2.996], [3.23, 0.648, 10.307], [0.453, 8.221, 6.429], [0.177, 2.606, 3.777], [3.732, 2.644, 1.209], [5.723, 6.774, 6.414], [0.856, 8.068, 1.748], [5.869, 1.004, 7.542], [4.97, 4.916, 10.778], [5.459, 0.791, 0.519], [6.96, 0.181, 2.346], [4.799, 2.662, 9.598], [7.805, 8.862, 0.831], [1.263, 9.419, 4.132], [2.386, 2.006, 4.562], [0.588, 1.078, 9.33], [0.775, 9.271, 9.118], [1.315, 6.275, 4.55], [6.212, 9.204, 7.334], [1.049, 5.772, 0.535], [9.026, 1.485, 1.233], [9.382, 9.711, 3.378], [3.054, 7.814, 3.37], [8.481, 1.74, 7.052], [2.635, 8.937, 0.212], [0.923, 2.801, 6.422], [0.803, 6.343, 8.567], [4.613, 9.2, 1.802], [3.604, 6.385, 1.319], [9.142, 7.006, 2.492]], "Si": [[8.075, 5.274, 9.018], [7.131, 3.333, 4.095], [1.62, 1.375, 5.894], [4.307, 6.453, 10.708], [10.086, 9.176, 9.595], [4.27, 1.774, 10.814], [5.328, 4.187, 9.328]], "Zr": [[4.458, 7.76, 7.885], [1.761, 6.109, 2.488], [2.205, 7.968, 5.35], [7.538, 8.034, 9.784], [5.186, 7.645, 3.08]]}}, "run_times": ["melt and quench on the learned potential PET-MAD-S 1.6 (with VASP's single points, to correct its pressure), 6 runs (97 to 105 atoms): 3,689 to 7,613 s each on 4 vCPUs (AMD EPYC, Intel Xeon).", "r²SCAN+rVV10 relaxation in VASP, 6 runs (97 to 105 atoms): 313 to 860 s each on 16 vCPUs (AMD EPYC, Intel Xeon).", "r²SCAN response to a field in VASP, 4 runs (97 to 105 atoms): 1,372 to 1,665 s each on 16 vCPUs (AMD EPYC, Intel Xeon).", "r²SCAN+rVV10 force constants in VASP, 4 runs (97 to 105 atoms): 691 to 944 s each on 16 vCPUs (AMD EPYC, Intel Xeon).", "r²SCAN+rVV10 elastic constants in VASP, 5 runs (102 to 105 atoms): 721 to 1,225 s each on 16 vCPUs (AMD EPYC, Intel Xeon).", "HSE06 levels in VASP, 4 runs (97 to 105 atoms): 188 to 301 s each on 16 vCPUs (AMD EPYC, Intel Xeon).", "r²SCAN optical spectrum in VASP, 4 runs (97 to 105 atoms): 823 to 898 s each on 16 vCPUs (AMD EPYC).", "r²SCAN+rVV10 elastic constants in VASP, with no result: 1,111 s on 16 vCPUs (AMD EPYC)."]}